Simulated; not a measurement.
{"formula": "Ca2Pt2Zn3Ga", "space_group": "Cm", "property": "optical response and colour of a metal", "method": {"name": "r²SCAN", "program": "dft", "known_error": "In our tests on 21 metals, its reflectance near 633 nm missed the measured one by 4 percentage points in the median, but by 19 to 28 in copper, TiN and AuAl₂, and in an earlier test by 38 in VN."}, "notes": ["The spectrum is that of independent particles, without local fields or spin–orbit coupling. The free electrons' damping isn't calculated, but taken as 0.1 eV. The transitions between bands are smeared by 0.1 eV, and their lifetimes, which would smooth peaks and dips, are left out.", "A reflectance is a flat surface's at normal incidence, and the colour is that of its mirror reflection in daylight. They and ε are means over polarisations. The film is free-standing and has that mean ε, and the sunlight is AM1.5G. The sphere is far smaller than the wavelength, and a value for a range is a mean over photon energy.", "The lowest plasmon is taken as the first energy at which ε₁ rises through zero with an ε₂ under 2, or under 5 if that zero is sharp. The strongest peak of energy loss can lie far higher. Over 8 eV ε₁ often grazes zero, so the plasmon can be many eV wide, and another zero could have counted. Its energy hasn't been tested against measurement."], "structure": {"cell": {"a": 10.157, "b": 4.173, "c": 7.227, "beta": 90.94}, "sites": [["Ca", "2a", 0, 0, 0], ["Ca", "2a", 0.1343, 0, 0.5008], ["Pt", "2a", 0.2825, 0, 0.9889], ["Pt", "2a", 0.849, 0, 0.5065], ["Zn", "2a", 0.4107, 0, 0.3067], ["Zn", "2a", 0.4284, 0, 0.6893], ["Zn", "2a", 0.7252, 0, 0.1929], ["Ga", "2a", 0.7128, 0, 0.8053]], "relaxed_in": "r²SCAN", "starting_structure": "a calculated one from the Open Quantum Materials Database"}, "values": {"unscreened_plasma_energy_of_free_electrons_eV": 4.5, "least_unscreened_plasma_energy_over_polarisations_eV": 2.62, "polarisation_of_plasmon_and_onset": "in the direction in which the crystal conducts best", "lowest_plasmon_eV": 12.11, "interband_onset_eV": null, "reflectance_percent": {"450 nm": 51, "550 nm": 62, "633 nm": 66, "650 nm": 66}, "permittivity_at_633_nm": {"ε1": -12, "ε2": 16}, "interband_ε2": {"0.5 eV": 76, "0.75 eV": 47, "1 eV": 33, "1.25 eV": 28, "1.5 eV": 25, "2 eV": 15, "3 eV": 9.1, "5 eV": 3.6}, "plasmonic_quality_−ε1/ε2_at_633_nm": 0.75, "colour_CIELAB": {"L*": 83, "a*": 0, "b*": 10, "C*": 10}, "sunlight_absorbed_by_an_opaque_piece_percent": 34, "daylight_through_a_10_nm_film_percent": 33, "width_of_hyperbolic_range_eV": 0.0, "absorption_of_a_small_sphere_in_water_um2_per_um3": {"400 to 700 nm": 23, "700 to 1350 nm": 4.6}, "mean_interband_ε2_from_800_to_2500_nm": 38}, "ground_state": {"method": "r²SCAN", "program": "dft", "energy_above_hull_meV_per_atom": 26, "magnetic_order": "none"}, "notes_on_the_results": {"notes": ["The free electrons' plasma energy is 4.50 eV (5.3 perpendicular to the ab plane, 5.1 along b and 2.6 along a). The plasmon is given for light polarised in the direction in which the crystal conducts best. With the transitions between bands, the lowest plasmon lies at 12.11 eV, where that polarisation's ε₁ rises through zero and ε₂, with the free electrons' part, is 1.2.", "For light polarised in the direction in which the crystal conducts best, the ε₂ of the transitions between bands is already over 1 at 0.3 eV, the lowest energy that is looked at, so no onset is given. A clear window, in which it stays under 1 just above the plasmon, is looked for only where the plasmon lies under 5 eV.", "At 633 nm, by axis, ε is −18 + 23i along b, −14 + 12i along c and −3.5 + 12i along a. Depending on the polarisation, the reflectance runs from 52 to 73%, a contrast of 21 points.", "Between 0.5 and 5 eV, a small sphere of it in water absorbs with its most prominent peak at 4.96 eV, where its cross-section for each volume is 128 μm² per μm³ and ε is −3.1 + 3.6i for the polarisation that absorbs most. The sphere's plasmon needs ε₁ near −3.5 and a small ε₂.", "From 5.60 eV to 7.94 eV, ε₁ is negative for one polarisation and positive for another, and that is the widest of several such stretches. But to count as hyperbolic it has to be larger in size than ε₂ in both, and no such range is 0.05 eV wide. Within that stretch it comes nearest at 6.20 eV, where ε is −0.67 + 2.9i along c and 0.73 + 3.3i along a."]}, "run_times": {"this_property": ["r²SCAN single point with independent-particle optics (8 atoms, 432 k-points, 216-point k-mesh for the optics, 119 bands, k·p interpolation between the k-points): 2.5 min on 4 vCPUs (AMD EPYC)."]}}